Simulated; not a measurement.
{"formula": "KInSe2", "space_group": "C2/c", "property": "relaxed structure and ground state", "method": {"name": "r²SCAN+D3", "program": "dft", "in_general": "The crystal is relaxed with density functional theory in a plane-wave PAW code, using r²SCAN+D3, with spin. That is r²SCAN, a meta-GGA functional, with the D3(BJ) correction for dispersion forces. DFT starts from a learned potential's guess (PET-MAD or PET-OMat) where that lies near the starting structure, and from the starting structure too where the guess goes far. A few collinear magnetic orders are tried wherever a moment survives, and the relaxation keeps the starting symmetry unless such an order lowers it. All this is at 0 K, for perfectly ordered crystals, without zero-point energy, spin–orbit coupling or a Hubbard U. D3 adds an attraction between pairs of atoms, whose strength goes by their elements and their numbers of neighbours. It is used with Becke–Johnson damping and without its three-body term. D4 has one, but its pair terms differ too, since they depend on charges and have other fitted numbers. In the binding between layers, chains or molecules, that difference outweighed the triples in about half of 38 crystals that we compared. For some elements the pairs' strength can change abruptly with the number of neighbours, which put steps of up to 75 meV per atom in the energies of their measured crystals as we scaled the cells. Such steps turned up with Cr, Mn, Fe, Co, Ni, Ge, Mo, Tc, Ru, Pd, In, Sn, W, Re, Tl and Pb, though seldom with some of them."}, "notes": ["The dispersion term of r²SCAN+D3 can change abruptly with an atom's number of neighbours. As we scaled measured crystals' cells, this put steps of up to 5 meV per atom in the energies of some with In. We didn't check this crystal or its elements' references for such a step. One could make its cell and energy wrong."], "values": {"volume_Å3_per_atom": 31.33, "density_g_per_cm3": 4.13, "formation_energy_eV_per_atom": -1.115, "band_gap_eV": 2.11, "least_direct_gap_eV": 2.11, "magnetic_order": "none"}, "structure": {"cell": {"a": 11.453, "b": 11.441, "c": 15.578, "beta": 100.78}, "sites": [["K", "8f", 0.0303, 0.1832, 0.3845], ["K", "8f", 0.2092, 0.4486, 0.121], ["In", "8f", 0.1007, 0.1869, 0.6544], ["In", "8f", 0.1471, 0.4357, 0.8454], ["Se", "4e", 0, 0.4228, 0.25], ["Se", "4e", 0, 0.9506, 0.25], ["Se", "8f", 0.037, 0.3242, 0.9497], ["Se", "8f", 0.1943, 0.0548, 0.5509], ["Se", "8f", 0.2362, 0.1924, 0.2465]], "relaxed_in": "r²SCAN+D3", "starting_structure": "a measured one from the Crystallography Open Database", "before_relaxation": {"space_group": "C2/c", "cell": {"a": 11.414, "b": 11.41, "c": 15.586, "beta": 100.6}, "sites": [["K", "8f", 0.0329, 0.1867, 0.3866], ["K", "8f", 0.2174, 0.4385, 0.1175], ["In", "8f", 0.1005, 0.1884, 0.656], ["In", "8f", 0.1477, 0.4368, 0.8438], ["Se", "4e", 0, 0.425, 0.25], ["Se", "4e", 0, 0.9499, 0.25], ["Se", "8f", 0.0493, 0.3126, 0.9466], ["Se", "8f", 0.2007, 0.0619, 0.5547], ["Se", "8f", 0.2372, 0.1881, 0.2497]]}}, "measured": ["Measured at an unlisted temperature: a = 11.414 Å, b = 11.410 Å, c = 15.586 Å and β = 100.60° (Hua Hsueh Hsueh Pao 58, 1005, 2000; COD 1526917). The relaxed volume is 0.5% larger. In the measured cell, the relaxed fractional coordinates put every atom within 0.21 Å of its measured place."], "notes_on_the_results": {"notes": ["Relaxed KInSe₂: space group C2/c, 32 atoms in the primitive cell, 31.33 Å³ per atom, 4.13 g/cm³", "Neighbours: K1 has 7 Se (6 at 3.25 to 3.48 and 1 at 4.00 Å) [1 more Se at 4.33 Å]. K2 has 7 Se at 3.31 to 3.84 Å [1 more Se at 4.54 Å]. In1 and In2 have 4 Se at 2.57 to 2.59 Å [InSe₄ tetrahedron, angles 104 to 117°]. Se1, Se2 and Se5 have 2 In at 2.58 to 2.59 Å (103 to 105° apart) and 4 K at 3.34 to 3.55 Å. Se3 and Se4 have 2 In at 2.57 to 2.58 Å (103 to 104° apart) and 3 K (2 at 3.25 to 3.33 and 1 at 3.84 to 4.00 Å). The shortest K–In distance is 3.93 Å.", "Formation energy: −1.115 eV per atom, from bcc K (space group Im-3m), fcc In (space group Fm-3m, not its usual form) and trigonal Se (space group P3_121).", "Magnetism: no moments survive from a start with parallel spins.", "Band gap (r²SCAN+D3): 2.11 eV, direct, at Γ."]}, "run_times": {"this_calculation": ["The learned potential PET-MAD, first guess at the structure, which DFT may not use (32 atoms): 15 s on 4 vCPUs (AMD EPYC).", "r²SCAN+D3 single point, 2 runs (32 atoms): 18 s (48 k-points) and 23 s (12 k-points, spin-polarised) on 16 vCPUs (AMD EPYC).", "r²SCAN+D3 relaxation (32 atoms, 12 k-points, 9 steps): 22 s on 16 vCPUs (AMD EPYC).", "r²SCAN+D3 single point with band energies, 2 runs (32 atoms, 12 k-points): 10 s (bands at 5 k-points) and 23 s (bands at 36 k-points) on 16 vCPUs (AMD EPYC).", "s-dftd3, D3 dispersion energies at several volumes (32 atoms): 1 s on 4 vCPUs (AMD EPYC).", "Together these used 27 vCPU-minutes."]}}